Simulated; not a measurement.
{"formula": "Mg2Zn17", "space_group": "R-3m", "property": "orbital make-up of the electronic states", "method": {"name": "r²SCAN, with Löwdin's projections of the states", "program": "our DFT code", "known_error": "In our tests on 61 crystals, our DFT code and VASP agreed within 0.05 eV on a centre and 1 point on a share nine times in ten, but another choice of orbitals often changes a share by 10 to 60% of itself, and typically moves a centre by 0.1 eV, or by 0.3 for an early metal's d and 0.7 for a metal's p."}, "notes": ["Our DFT code projects the states on free atoms' orbitals, made orthogonal by Löwdin's method, and our own script averages over energy, so counts and shares are approximate.", "A shell's centre is the mean energy of the middle 80% of its filled states, over all its element's atoms, and its marks are the means around their 10% and 90% points. Its count includes its share of the bonds, so a formally empty shell has one too.", "In our tests against measurement (in arXiv:1505.05245 and arXiv:2007.11150), r²SCAN put the d states of Zn and Cd 1.6 to 3.2 eV too high.", "Energies are from the Fermi level, and states are counted down to −17 eV. A shell may have gaps between its marks, so its centre is a mean and needn't be a level. Weight in a distant band can pull a mark far out, and the centre too.", "Densities of states are of both spins, and are converged to about 5%, except beside narrow peaks and in dips. Those at the Fermi level are averaged over about 0.1 eV, so beside a steep edge they take in its tail."], "caution": "Some of these results are doubtful; see the notes after them.", "structure": {"cell": {"a": 8.815, "c": 12.9}, "sites": [["Mg", "6c", 0, 0, 0.344], ["Zn", "6c", 0, 0, 0.1025], ["Zn", "9d", 0.5, 0, 0.5], ["Zn", "18f", 0.3053, 0, 0], ["Zn", "18h", 0.163, 0.837, 0.4868]], "relaxed_in": "r²SCAN", "starting_structure": "a calculated one from the Alexandria database"}, "values": {"filled_shells": {"Zn 3d": {"electrons_per_atom": 10.0, "centre_eV": -8.01, "lower_mark_eV": -8.7, "upper_mark_eV": -7.4}}, "states_at_the_fermi_level_per_eV_per_atom": 0.26, "mean_states_per_eV_per_atom_in_ranges_from_the_fermi_level": {"−1.5 to 0 eV": 0.25, "−0.3 to 0 eV": 0.28, "0 to 0.3 eV": 0.24, "0 to 1.5 eV": 0.25}, "shares_at_the_fermi_level_percent": {"Zn 3d": 2, "the rest": 98}, "states_at_the_fermi_level_per_eV_per_atom_of_its_element": {"Zn 3d": 0.007}}, "ground_state": {"method": "r²SCAN", "program": "our DFT code", "energy_above_hull_meV_per_atom": 39, "magnetic_order": "none"}, "notes_on_the_results": {"notes": ["Within 1.5 eV of the Fermi level the density of states, per eV and atom and averaged over about 0.1 eV, is highest (0.31) at the upper end of that range. Within 1.5 eV of the Fermi level it is lowest (0.18) at −0.95 eV.", "The rest of the states lies in shells that aren't named, such as most elements' outer s, or in no orbital, as between the atoms. At the Fermi level it is so large that the named shells are a poor description. Most metals' empty p shells aren't projected on, so their neighbours' counts and shares take in part of that weight."]}, "run_times": {"this_property": ["Our DFT code, r²SCAN single point with density of states (19 atoms, 6×6×6 k-mesh, 10×10×10 k-mesh for the density of states): 49 s on 16 vCPUs (Intel Xeon)."]}}